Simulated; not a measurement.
{"formula": "Rb2HgZr3O8", "space_group": "R3m", "property": "Bader charges", "method": {"name": "r²SCAN, with Bader's analysis of the density", "program": "our DFT code", "known_error": "In our tests on over 100 crystals, our DFT code's and VASP's mean charges of an element differed by 0.01 e in the median, and by about 0.3 e at most, in perchlorates, where our DFT code's match a calculation with all the electrons."}, "notes": ["Sites are numbered by element in the order of the structure's list, and are given only where an element's atoms differ by 0.05 e or more.", "A Bader charge is not an oxidation state: in a salt it's usually smaller, and in an alloy it also counts how the atoms share the space.", "Our own script averages the atoms' charges, and gives any maximum of the density on a bond between two like atoms of a non-metal or metalloid to those atoms.", "The values leave out spin–orbit coupling.", "The remaining notes are on the crystal's structure and ground state.", "The gap in r²SCAN is typically 20 to 30% too narrow, by our tests."], "structure": {"cell": {"a": 6.575, "c": 20.355}, "sites": [["Rb", "3a", 0, 0, 0], ["Rb", "3a", 0, 0, 0.3609], ["Hg", "3a", 0, 0, 0.5581], ["Zr", "9b", 0.1688, 0.8312, 0.8308], ["O", "3a", 0, 0, 0.2191], ["O", "3a", 0, 0, 0.7823], ["O", "9b", 0.1504, 0.8496, 0.1158], ["O", "9b", 0.1882, 0.8118, 0.5557]], "relaxed_in": "r²SCAN", "starting_structure": "a calculated one from the Alexandria database"}, "values": {"mean_charges_e": {"Rb": 0.87, "Hg": 0.96, "Zr": 2.63, "O": -1.32}, "charges_of_unlike_sites_e": {"O1": -1.39, "O2": -1.38, "O3": -1.34, "O4": -1.26}, "mean_basin_volumes_Å3": {"Rb": 27.6, "Hg": 24.1, "Zr": 10.5, "O": 16.4}}, "ground_state": {"method": "r²SCAN", "program": "our DFT code", "energy_above_hull_meV_per_atom": 83, "magnetic_order": "none"}, "notes_on_the_results": {"notes": ["The basins leave out 5% of the cell, where the density is under 0.001 electrons per bohr³."]}, "run_times": {"this_property": ["Our DFT code, r²SCAN single point with Bader charges (14 atoms, 196 k-points): 40 s on 4 vCPUs (Intel Xeon)."]}}